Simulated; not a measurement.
{"formula": "AgAuSn2", "space_group": "R3m", "property": "Mössbauer parameters", "of": {"nucleus": "197Au"}, "method": {"name": "r²SCAN", "program": "dft", "known_error": "Those of linear gold(I) were 11 to 38% too small, and those of square-planar gold(III) up to 1.9 mm/s off, most of all where the measured one is near zero."}, "notes": ["Spin–orbit coupling is left out, which can move the gradients at and beside Au and Sn. In our tests it moved some heavy elements' by next to nothing, and Bi's in Bi₂Se₃ by over half.", "The line was fitted to shifts from −1.47 to +2.45 mm/s, so one outside that range may be further off.", "The remaining notes are on the crystal's structure and ground state.", "r²SCAN puts grey tin, the reference for Sn, about 0.1 eV per atom too far below white tin, the metal (against the real difference in Mehl et al., arXiv:2010.07168). So a metal's formation energy can be about 0.1 eV too high for each Sn atom, as our fit to measured intermetallics also finds, with a wide scatter. That changes its energy above the hull only where elemental Sn is a competing phase."], "structure": {"cell": {"a": 4.381, "c": 17.041}, "sites": [["Ag", "3a", 0, 0, 0], ["Au", "3a", 0, 0, 0.1702], ["Sn", "3a", 0, 0, 0.5775], ["Sn", "3a", 0, 0, 0.7633]], "relaxed_in": "r²SCAN", "starting_structure": "a calculated one from the Alexandria database"}, "values": {"sites": {"Au": {"isomer_shift_mm_per_s": null, "quadrupole_splitting_mm_per_s": 0.71, "Vzz_1e21_V_per_m2": 6.66, "asymmetry": 0, "Vzz_axis": "along c (towards a neighbouring Ag)"}}}, "ground_state": {"method": "r²SCAN", "program": "dft", "energy_above_hull_meV_per_atom": 114, "magnetic_order": "none"}, "notes_on_the_results": {"notes": ["The parameters are for atoms at rest. Velocities are for the γ ray of 77.3 keV. The splitting has the sign of eQVzz, for the ground level's tabulated quadrupole moment Q of +547 mb (Stone, IAEA, INDC(NDS)-0833, 2021).", "At Au the isomer shift comes out as +3.36 mm/s.", "By Löwdin's projections in the DFT code, Au's d orbitals hold 9.60 electrons, and dxy + dx²−y² − (dxz + dyz)/2 − dz² is −0.05, with z along the axis of Vzz. These counts move charge from anions to cations, so they compare only between sites with like neighbours, and to about 0.03 electron. A positive imbalance makes Vzz more positive, but uneven p orbitals, which aren't counted, often outweigh it.", "The isomer shift is against a source in Pt, from the density at the nucleus by a straight line that is fitted to the measured shifts of 12 sites. It misses those by nearly a fifth of their range, so the shift isn't given as a value."]}, "run_times": {"this_property": ["r²SCAN single point with electric field gradients (4 atoms, 12,800 k-points): 3.6 min on 4 vCPUs (Intel Xeon).", "r²SCAN single point with electric field gradients on a coarser k-mesh as a check (4 atoms, 5,324 k-points): 1.7 min on 4 vCPUs (Intel Xeon).", "r²SCAN single point (4 atoms, 2,560 k-points): 51 s on 4 vCPUs (Intel Xeon).", "Together these used 25 vCPU-minutes."]}}